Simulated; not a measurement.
{"material": "amorphous SiO₂/largely crystalline HfO₂ with an oxide layer of 50% La and 50% Lu, at 3.6×10¹⁴ cations/cm²", "family": "thinner and thicker dipole layers between amorphous silica and largely crystalline hafnia", "design": {"dopant": "Lu", "codopant": "La", "share": 50, "cations": 4}, "added_cations_1e14_per_cm2": {"La": 1.81, "Lu": 1.81}, "method": "Learned potentials made this structure. NEP89 quenched the two films, and PET-MAD relaxed them, and then, with every mass set to 25 u, melted the middle of the stack at 5000 K, held it at 3200 K for 4.5 ps, cooled it to 1400 K in 9 ps and then to 100 K, and relaxed it. r²SCAN at 500 eV (PAW, Γ point, dipole correction) then relaxed it for up to 12 steps, towards 0.12 eV/Å. Atoms tagged 0 stayed where the potentials put them, and those tagged 2 moved as one body. The undoped stacks' and crystalline oxides' values were calculated beforehand in the DFT code, with the same PAW files. A threshold shift is the vacuum step of a blank, which is the same stack with a layer of HfO₂, less this stack's. The blank's layer has as many cations as this one. What HSE06 adds to the blank is taken from a blank with eight. No cell was tested for whether bonds still join the silica to the hafnia.", "check_against_measurements": "At this dose the method failed its check. With La, Al and Y, mean shifts from the blank were 0.165 V off, where predicting no shift gives 0.166, though the three came out in the measured order. From the stack with no layer, which wasn't the check's zero, they were 0.05 V off. The measured values were interpolated or scaled from other doses, and the other elements and quantities are unchecked at this one. Measured with La alone, in other stacks: −55 mV for each 10¹⁴/cm² (Suarez-Segovia et al., IEEE Electron Device Letters), and −0.35 V from a cap of unknown dose (Sato et al., VLSI Symposium 2008). No measured shift was compared for Lu.", "limits": "There is no silicon channel, gate metal or fixed charge, and the layer was put at the interface by hand. The potentials have no explicit long-range electrostatics. PET-MAD's energies favour large dipoles more than r²SCAN's do, so it probably exaggerates differences between layers. The slab's free faces can set its gap. The melt's height is fixed by an assumed volume for each oxide, which the added thickness mostly repeats.", "note": "This is one small glass. Its step scatters from glass to glass by 0.6 to 1.2 V, depending on the layer, so only the mean of many is a prediction. A state's shares are as the DFT code divides it among the atoms, and another division would give other shares.", "zero_of_the_shifts": "The blank only adds HfO₂ to HfO₂, which should shift nothing, yet its vacuum step lies 0.21 ± 0.05 V from that of the stack with no layer, for an unknown cause. So the zero of these shifts is unsure by about that much, and those from the blank were mostly more negative than the measured ones.", "threshold_shift_of_all_cells_V": {"mean": -0.319, "standard_error": 0.07, "cells": 128, "mean_from_the_stack_with_no_layer": -0.106}, "r2SCAN": {"vacuum_step_hafnia_less_silica_eV": -1.6, "slab_gap_eV": 4.142, "highest_filled_state_shares": {"O": 0.86, "Si": 0.03, "Hf": 0.01, "La": 0.0, "Lu": 0.09}, "lowest_empty_state_shares": {"O": 0.39, "Si": 0.0, "Hf": 0.61, "La": 0.0, "Lu": 0.0}, "threshold_shift_V": -0.286, "largest_force_left_eV_per_angstrom": 0.041, "dopants": {"La": {"effective_coordination_number": 4.84, "oxygen_bond_angstrom": 2.404, "share_of_its_oxygens_on_Si": 1.0, "share_of_its_oxygens_on_Hf": 0.2}, "Lu": {"effective_coordination_number": 5.5, "oxygen_bond_angstrom": 2.175, "share_of_its_oxygens_on_Si": 0.58, "share_of_its_oxygens_on_Hf": 0.5}}, "Si_O_Si_bridges": 38, "oxygens_on_one_Si": 20, "O_O_bonds": 0}, "structure_from_the_learned_potentials": {"cell_angstrom": [10.5, 10.5, 29.0], "elements": "O O Si O Si Si Si O O O O Si O O O O O O O Si O Si O Si O Si Si O O Si O Si O O O O O Si O O Si O Si Si O O Si O O O O Si Si O O O Si O Si O O O O O O O O Si O Si Si O Hf O O Hf O Hf O O Hf O Hf O O O O O Hf Hf O O Hf O O O O Hf O O Hf O O O O O O O Hf Hf O O O O Hf O Hf O Hf Hf O O Hf Hf Hf O O Hf O O Hf O Hf O O O O Hf O Hf O O O O O La Lu O O O Lu O La O", "tags": "0111000110110110100101010110110110111100010001011111101100011000100111012211111112222121122112112121121111221221212222211222112122222111221121211111111111", "positions_angstrom": [[1.367, 3.552, 9.448], [0.577, 4.805, 14.348], [6.727, 5.109, 10.076], [3.748, 6.688, 17.603], [2.68, 0.043, 7.653], [1.785, 3.06, 7.952], [7.221, 2.867, 6.337], [8.268, 0.719, 11.483], [0.489, 7.62, 11.775], [1.906, 1.447, 7.885], [6.374, 9.487, 12.046], [2.953, 7.744, 16.684], [5.672, 4.278, 9.04], [9.106, 5.842, 15.952], [5.832, 4.668, 13.498], [3.459, 10.0, 8.999], [10.154, 1.349, 17.729], [0.466, 3.497, 7.027], [2.461, 7.602, 8.979], [8.768, 2.047, 14.671], [6.526, 1.433, 5.936], [1.172, 7.698, 13.26], [8.234, 2.994, 7.689], [7.559, 9.807, 11.01], [9.153, 5.465, 6.959], [4.755, 3.941, 14.611], [9.742, 1.161, 12.019], [6.089, 9.77, 7.17], [10.32, 2.406, 11.201], [3.332, 9.966, 15.134], [8.081, 5.749, 9.278], [10.291, 8.907, 11.143], [3.232, 4.261, 14.092], [5.876, 3.805, 6.55], [8.257, 8.624, 16.474], [2.376, 1.767, 11.264], [5.99, 6.26, 10.956], [1.361, 2.957, 10.969], [10.291, 7.312, 8.272], [7.688, 7.738, 7.747], [4.943, 3.433, 7.861], [9.83, 1.463, 13.606], [8.811, 6.591, 8.08], [9.366, 3.856, 6.807], [3.839, 0.305, 6.505], [3.734, 8.565, 11.136], [5.399, 0.698, 6.902], [1.597, 4.212, 11.985], [8.508, 4.976, 13.48], [3.048, 8.981, 17.821], [1.537, 6.979, 16.568], [9.509, 4.811, 14.76], [7.258, 4.078, 12.908], [5.242, 8.067, 8.96], [7.247, 4.055, 11.28], [9.268, 3.352, 15.441], [3.756, 8.474, 9.531], [8.5, 3.417, 5.417], [6.584, 8.789, 8.337], [2.251, 6.462, 13.264], [10.474, 7.618, 14.334], [1.533, 9.385, 7.357], [3.312, 3.668, 7.65], [7.314, 9.8, 9.386], [8.716, 8.661, 11.169], [0.505, 9.265, 9.749], [5.182, 1.82, 8.092], [6.767, 7.926, 16.462], [5.026, 2.386, 14.544], [1.914, 4.87, 13.416], [1.046, 8.33, 8.535], [0.192, 10.328, 11.879], [8.456, 9.634, 22.048], [4.958, 0.569, 23.575], [6.838, 4.004, 17.99], [10.065, 7.668, 16.239], [1.411, 9.32, 19.913], [5.038, 5.102, 17.972], [8.449, 9.325, 19.603], [4.91, 9.337, 19.867], [10.222, 2.646, 19.43], [10.203, 5.502, 21.767], [1.451, 4.383, 22.052], [3.206, 0.246, 21.764], [3.204, 5.493, 21.757], [10.34, 9.191, 17.704], [10.206, 0.251, 21.756], [4.982, 4.661, 16.026], [1.409, 5.292, 18.262], [6.705, 6.969, 23.149], [1.453, 0.568, 23.577], [4.976, 4.043, 19.811], [4.912, 0.129, 18.121], [1.451, 3.01, 23.526], [5.071, 6.699, 19.639], [7.556, 2.588, 13.605], [4.95, 3.011, 23.53], [8.484, 5.271, 18.254], [3.203, 2.967, 21.57], [6.806, 6.561, 17.471], [6.727, 2.586, 19.467], [8.452, 5.822, 23.583], [1.912, 9.075, 13.389], [1.418, 4.155, 19.944], [3.108, 4.178, 18.003], [1.448, 1.644, 19.622], [10.204, 8.224, 21.57], [6.704, 8.223, 21.566], [6.679, 7.891, 19.471], [10.205, 6.972, 23.154], [4.954, 5.82, 23.572], [1.967, 10.441, 15.793], [10.206, 2.975, 21.569], [8.5, 4.064, 19.924], [3.205, 6.966, 23.145], [3.204, 8.219, 21.561], [10.206, 1.718, 23.15], [6.706, 0.25, 21.758], [6.705, 1.716, 23.154], [3.224, 2.672, 19.449], [8.488, 1.509, 19.556], [8.456, 0.568, 23.576], [1.454, 9.633, 22.048], [3.205, 1.716, 23.154], [10.263, 8.109, 19.484], [4.994, 1.535, 19.721], [8.454, 8.263, 23.522], [3.361, 7.865, 19.549], [4.954, 8.261, 23.519], [8.456, 3.01, 23.524], [4.954, 4.378, 22.051], [6.705, 5.498, 21.76], [8.455, 4.385, 22.054], [3.947, 10.368, 13.649], [6.095, 8.862, 17.672], [8.289, 6.725, 19.682], [1.457, 8.262, 23.52], [4.956, 9.632, 22.048], [3.321, 1.32, 17.924], [8.577, 0.2, 17.841], [1.457, 5.821, 23.578], [10.247, 4.129, 17.984], [6.7, 2.971, 21.573], [1.63, 6.805, 19.549], [8.208, 0.904, 15.646], [5.255, 7.42, 12.728], [2.691, 10.324, 11.94], [6.691, 1.044, 17.9], [4.658, 10.448, 16.045], [3.5, 8.284, 15.295], [1.496, 0.199, 17.895], [10.111, 6.63, 18.073], [6.118, 0.501, 14.28], [6.203, 7.868, 14.982]]}, "structure_after_r2SCAN": {"cell_angstrom": [10.5, 10.5, 29.0], "elements": "O O Si O Si Si Si O O O O Si O O O O O O O Si O Si O Si O Si Si O O Si O Si O O O O O Si O O Si O Si Si O O Si O O O O Si Si O O O Si O Si O O O O O O O O Si O Si Si O Hf O O Hf O Hf O O Hf O Hf O O O O O Hf Hf O O Hf O O O O Hf O O Hf O O O O O O O Hf Hf O O O O Hf O Hf O Hf Hf O O Hf Hf Hf O O Hf O O Hf O Hf O O O O Hf O Hf O O O O O La Lu O O O Lu O La O", "tags": "0111000110110110100101010110110110111100010001011111101100011000100111012211111112222121122112112121121111221221212222211222112122222111221121211111111111", "positions_angstrom": [[1.367, 3.552, 9.448], [0.703, 4.752, 14.384], [6.743, 5.096, 10.052], [3.863, 6.738, 17.413], [2.68, 0.043, 7.653], [1.785, 3.06, 7.952], [7.221, 2.867, 6.337], [8.269, 0.634, 11.546], [0.545, 7.534, 11.654], [1.906, 1.447, 7.885], [6.367, 9.421, 12.003], [3.061, 7.786, 16.494], [5.672, 4.278, 9.04], [9.169, 5.858, 15.819], [5.961, 4.675, 13.403], [3.459, 10.0, 8.999], [10.238, 1.375, 17.524], [0.466, 3.497, 7.027], [2.461, 7.602, 8.979], [8.831, 2.052, 14.586], [6.526, 1.433, 5.936], [1.243, 7.622, 13.13], [8.234, 2.994, 7.689], [7.571, 9.739, 11.0], [9.153, 5.465, 6.959], [4.87, 3.955, 14.495], [9.768, 1.097, 11.999], [6.089, 9.77, 7.17], [10.314, 2.298, 11.1], [3.431, 10.012, 14.979], [8.081, 5.749, 9.278], [10.3, 8.841, 11.125], [3.349, 4.2, 13.923], [5.876, 3.805, 6.55], [8.361, 8.651, 16.315], [2.395, 1.766, 11.202], [6.002, 6.226, 10.932], [1.335, 2.916, 10.939], [10.291, 7.312, 8.272], [7.688, 7.738, 7.747], [4.943, 3.433, 7.861], [9.94, 1.493, 13.558], [8.811, 6.591, 8.08], [9.366, 3.856, 6.807], [3.839, 0.305, 6.505], [3.744, 8.537, 11.122], [5.399, 0.698, 6.902], [1.516, 4.151, 11.977], [8.662, 4.942, 13.347], [3.145, 9.016, 17.629], [1.643, 7.033, 16.369], [9.605, 4.793, 14.674], [7.377, 4.073, 12.812], [5.242, 8.067, 8.96], [7.316, 4.023, 11.198], [9.28, 3.361, 15.374], [3.756, 8.474, 9.531], [8.5, 3.417, 5.417], [6.584, 8.789, 8.337], [2.322, 6.39, 13.166], [10.516, 7.539, 14.166], [1.533, 9.385, 7.357], [3.312, 3.668, 7.65], [7.314, 9.8, 9.386], [8.727, 8.588, 11.134], [0.505, 9.265, 9.749], [5.182, 1.82, 8.092], [6.87, 7.967, 16.287], [5.175, 2.413, 14.521], [1.978, 4.803, 13.363], [1.046, 8.33, 8.535], [0.181, 10.239, 11.912], [8.56, 9.647, 21.836], [5.062, 0.582, 23.363], [6.929, 4.033, 17.785], [10.152, 7.683, 16.074], [1.517, 9.363, 19.706], [5.143, 5.149, 17.798], [8.549, 9.328, 19.414], [5.006, 9.363, 19.669], [10.315, 2.672, 19.216], [10.308, 5.515, 21.555], [1.556, 4.396, 21.84], [3.31, 0.259, 21.552], [3.308, 5.506, 21.545], [10.454, 9.216, 17.511], [10.31, 0.264, 21.544], [5.057, 4.793, 15.842], [1.513, 5.323, 18.059], [6.81, 6.982, 22.937], [1.558, 0.581, 23.365], [5.081, 4.067, 19.618], [5.012, 0.167, 17.938], [1.556, 3.023, 23.314], [5.19, 6.722, 19.446], [7.651, 2.578, 13.492], [5.055, 3.024, 23.318], [8.58, 5.286, 18.04], [3.308, 2.98, 21.358], [6.909, 6.6, 17.272], [6.83, 2.603, 19.261], [8.557, 5.834, 23.371], [1.99, 8.988, 13.279], [1.518, 4.193, 19.733], [3.22, 4.228, 17.808], [1.546, 1.684, 19.421], [10.309, 8.237, 21.358], [6.809, 8.236, 21.354], [6.812, 7.912, 19.272], [10.31, 6.985, 22.942], [5.059, 5.833, 23.36], [2.052, 10.457, 15.614], [10.31, 2.988, 21.357], [8.607, 4.064, 19.706], [3.31, 6.979, 22.933], [3.309, 8.232, 21.349], [10.311, 1.731, 22.938], [6.811, 0.263, 21.546], [6.81, 1.729, 22.942], [3.326, 2.708, 19.241], [8.594, 1.518, 19.364], [8.56, 0.581, 23.364], [1.559, 9.646, 21.836], [3.31, 1.729, 22.942], [10.404, 8.139, 19.283], [5.086, 1.565, 19.535], [8.559, 8.276, 23.31], [3.494, 7.885, 19.342], [5.058, 8.274, 23.307], [8.561, 3.023, 23.312], [5.059, 4.391, 21.839], [6.81, 5.51, 21.548], [8.56, 4.398, 21.842], [3.974, 10.468, 13.496], [6.193, 8.898, 17.488], [8.376, 6.712, 19.478], [1.562, 8.275, 23.308], [5.061, 9.645, 21.836], [3.424, 1.366, 17.721], [8.666, 0.218, 17.652], [1.561, 5.834, 23.366], [10.363, 4.162, 17.776], [6.804, 2.984, 21.361], [1.745, 6.846, 19.338], [8.26, 0.881, 15.514], [5.223, 7.347, 12.711], [2.675, 10.308, 11.842], [6.787, 1.076, 17.728], [4.76, 10.474, 15.867], [3.635, 8.323, 15.11], [1.588, 0.236, 17.712], [10.221, 6.654, 17.892], [6.195, 0.506, 14.062], [6.315, 7.939, 14.806]]}, "run_times": ["melt and quench of 2 cells with the learned potential PET-MAD, 64 runs (154 atoms): 2,233 to 4,545 s each on 4 vCPUs (AMD EPYC, Intel Xeon).", "r²SCAN relaxation, 128 runs (154 atoms): 103 to 852 s each on 16 vCPUs (AMD EPYC, Intel Xeon).", "HSE06 single point, 4 runs (154 atoms): 422 to 694 s each on 16 vCPUs (AMD EPYC)."]}